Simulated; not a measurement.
{"formula": "C12H16N6O10", "space_group": "P-1", "property": "orbital make-up of the electronic states", "method": {"name": "r²SCAN+rVV10, with Löwdin's projections of the states", "program": "our DFT code", "known_error": "In our tests on 61 crystals, our DFT code and VASP agreed within 0.05 eV on a centre and 1 point on a share nine times in ten, but another choice of orbitals often changes a share by 10 to 60% of itself, and typically moves a centre by 0.1 eV, or by 0.3 for an early metal's d and 0.7 for a metal's p."}, "notes": ["Our DFT code projects the states on free atoms' orbitals, made orthogonal by Löwdin's method, and our own script averages over energy, so counts and shares are approximate.", "A shell's centre is the mean energy of the middle 80% of its filled states, over all its element's atoms, and its marks are the means around their 10% and 90% points. Its count includes its share of the bonds, so a formally empty shell has one too.", "What a shell has below the lowest energy that is counted, as in the 2s bands of N, O and F, is left out, so its count can be short.", "Energies are from the valence-band top, and states are counted down to −12 eV. A shell may have gaps between its marks, so its centre is a mean and needn't be a level. Weight in a distant band can pull a mark far out, and the centre too.", "The shares of the highest filled and the lowest empty state are means over any states that are degenerate with them. Those within 0.3 eV can differ, since a flatter band nearby can outweigh that state.", "The rest of the states lies in shells that aren't named, such as most elements' outer s, or in no orbital, as between the atoms.", "The remaining notes are on the crystal's structure and ground state.", "In a crystal of molecules, the gap in r²SCAN+rVV10 was typically 35 to 45% narrower than by G₀W₀ in our tests."], "values": {"filled_shells": {"C 2p": {"electrons_per_atom": 2.4, "centre_eV": -5.29, "lower_mark_eV": -9.7, "upper_mark_eV": -1.5}, "H 1s": {"electrons_per_atom": 0.5, "centre_eV": -6.74, "lower_mark_eV": -9.7, "upper_mark_eV": -3.9}, "O 2p": {"electrons_per_atom": 4.7, "centre_eV": -3.17, "lower_mark_eV": -7.2, "upper_mark_eV": -0.5}, "N 2p": {"electrons_per_atom": 3.4, "centre_eV": -5.2, "lower_mark_eV": -9.3, "upper_mark_eV": -0.7}}, "shares_within_0.3_eV_of_the_valence_band_top_percent": {"O 2p": 42, "N 2p": 34, "C 2p": 11, "H 1s": 2, "the rest": 11}, "shares_within_0.3_eV_of_the_conduction_band_bottom_percent": {"C 2p": 63, "O 2p": 17, "N 2p": 17, "the rest": 4}, "shares_of_the_highest_filled_state_percent": {"O 2p": 43, "N 2p": 34, "C 2p": 11, "H 1s": 1, "the rest": 10}, "shares_of_the_lowest_empty_state_percent": {"C 2p": 67, "O 2p": 19, "N 2p": 10, "the rest": 3}}, "structure": {"cell": {"a": 5.161, "b": 6.447, "c": 12.209, "alpha": 102.06, "beta": 95.2, "gamma": 110.09}, "sites": [["C", "2i", 0.0159, 0.3861, 0.2134], ["C", "2i", 0.1093, 0.3197, 0.1132], ["C", "2i", 0.1425, 0.4532, 0.7702], ["C", "2i", 0.25, 0.1714, 0.1114], ["C", "2i", 0.2785, 0.0938, 0.2082], ["C", "2i", 0.4194, 0.9295, 0.2212], ["H", "2i", 0.0755, 0.3834, 0.04], ["H", "2i", 0.2097, 0.0869, 0.4326], ["H", "2i", 0.2414, 0.1671, 0.5785], ["H", "2i", 0.2072, 0.8929, 0.5113], ["H", "2i", 0.2053, 0.5508, 0.4418], ["H", "2i", 0.266, 0.601, 0.5734], ["H", "2i", 0.3356, 0.1167, 0.0378], ["H", "2i", 0.3593, 0.2355, 0.8516], ["O", "2i", 0.1825, 0.374, 0.8539], ["O", "2i", 0.2216, 0.4162, 0.6771], ["O", "2i", 0.3049, 0.6727, 0.5105], ["O", "2i", 0.425, 0.8646, 0.3077], ["O", "2i", 0.4692, 0.1308, 0.8665], ["N", "2i", 0.0599, 0.3114, 0.3047], ["N", "2i", 0.1498, 0.0339, 0.5057], ["N", "2i", 0.1843, 0.1646, 0.3014]], "relaxed_in": "r²SCAN+rVV10", "starting_structure": "a measured one from the Crystallography Open Database"}, "ground_state": {"method": "r²SCAN+rVV10", "program": "our DFT code", "energy_above_hull_meV_per_atom": 217, "magnetic_order": "none"}, "notes_on_the_results": {"notes": ["The remaining notes are on the crystal's structure and ground state.", "Its volume ends 5% smaller than in the measured structure from which it began. The calculation leaves out thermal and zero-point expansion."]}, "run_times": {"this_property": ["Our DFT code, r²SCAN+rVV10 single point with density of states (44 atoms, 90 k-points, 600-point k-mesh for the density of states): 54 s on 16 vCPUs (AMD EPYC)."]}}